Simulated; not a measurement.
{"formula": "CoCl2", "space_group": "R-3m", "property": "relaxed structure and ground state", "method": {"name": "r²SCANh", "program": "dft", "in_general": "The crystal is relaxed with density functional theory in a plane-wave PAW code, using r²SCANh, a hybrid of r²SCAN with a tenth of exact exchange, with spin. DFT starts from a learned potential's guess (PET-MAD or PET-OMat) where that lies near the starting structure, and from the starting structure too where the guess goes far. A few collinear magnetic orders are tried wherever a moment survives, and the relaxation keeps the starting symmetry unless such an order lowers it. All this is at 0 K, for perfectly ordered crystals, without zero-point energy, spin–orbit coupling, a Hubbard U or long-range dispersion forces. Here r²SCAN relaxes each crystal first and searches its magnetic orders. r²SCANh then relaxes it again on a coarser k-mesh, and its energy is corrected to the usual mesh by the change that r²SCAN shows between the two. That leaves an error of about 2 meV per atom in an insulator, and up to 20 in a metal. Where both functionals give a crystal no moments and a gap of over 0.15 eV, and r²SCAN shows that the coarser mesh displaces its structure, that is corrected in the same way.", "caveats": ["The hcp Co that was compared keeps the crystal's symmetry. In our tests in HSE06, a state of its d orbitals with lower symmetry lay up to 0.11 eV per atom below that, though still above fcc Co."]}, "notes": ["The hcp Co that was compared keeps the crystal's symmetry. In our tests in HSE06, a state of its d orbitals with lower symmetry lay up to 0.11 eV per atom below that, though still above fcc Co."], "values": {"volume_Å3_per_atom": 21.89, "density_g_per_cm3": 3.28, "formation_energy_eV_per_atom": -1.243, "band_gap_eV": 3.41, "least_direct_gap_eV": 3.47, "magnetic_order": "antiferromagnetic", "net_spin_moment_μB_per_formula_unit": 0.0, "largest_atomic_spin_moment_μB": 2.66}, "structure": {"cell": {"a": 3.56, "c": 17.953}, "sites": [["Co", "3a", 0, 0, 0], ["Cl", "6c", 0, 0, 0.2598]], "relaxed_in": "r²SCANh", "starting_structure": "a measured one from the Crystallography Open Database", "before_relaxation": {"space_group": "R-3m", "cell": {"a": 3.543, "c": 17.431}, "sites": [["Co", "3a", 0, 0, 0], ["Cl", "6c", 0, 0, 0.25]]}}, "measured": ["Measured at an unlisted temperature: a = 3.543 Å and c = 17.431 Å (Zeitschrift für Kristallographie 88, 136, 1934; COD 1011293). Cells that old were often given in kX units, and so may be 0.2% too short. The relaxed volume is 4.0% larger. In the measured cell, the relaxed fractional coordinates put every atom within 0.18 Å of its measured place. One Co atom's 6 nearest Cl in the measured crystal lie at a mean of 2.51 Å, and in the relaxed one the same atoms lie at a mean of 2.44 Å. Either the calculation or the measurement may be at fault, since published coordinates are often much less sure than the cell."], "notes_on_the_results": {"notes": ["Relaxed CoCl₂: space group R-3m, 3 atoms in the primitive cell, 21.89 Å³ per atom, 3.28 g/cm³", "Neighbours: Co has 6 Cl at 2.44 Å [CoCl₆ octahedron, angles 86 to 94°]. Cl has 3 Co at 2.44 Å. The shortest Co–Co distance is 3.56 Å.", "The strongest bonds, judged by their lengths, form layers, and the shortest contact between those is Cl–Cl at 3.92 Å.", "DFT ends in this structure both from the starting structure and from a learned potential's guess. Those two relaxations were in r²SCAN, from whose result r²SCANh went on.", "Formation energy: −1.243 eV per atom, from ferromagnetic fcc Co (space group Fm-3m; r²SCANh puts this form 136 meV per atom lower than hcp Co) and Cl₂ molecules.", "Magnetism: undecided, since r²SCANh can't rank its best parallel and opposed orders. The results here are for the one that is antiferromagnetic, with no net moment. Spins are parallel out to 6.17 Å, and opposed in all of the Co–Co pairs at 6.33 Å and in none at 7.12 Å. The spins form alternating (001) layers, 6.0 Å apart. The moments within atomic spheres, whose radii are about 0.4 of each atom's shortest bond and so grow with it, are Co ±2.66, Cl ±0.12 μB. r²SCAN searched the magnetic orders from ten collinear starts, and its best with opposed spins was then relaxed in r²SCANh, as were parallel spins. In r²SCANh it lies 0.5 meV per Co below them, which is too little to rank them. The order that can't be ranked against this one has a net moment. In r²SCAN itself, the best order with opposed spins lies 0.9 meV per Co below parallel spins.", "r²SCAN had relaxed the crystal to 21.71 Å³ per atom.", "Band gap (r²SCANh): 3.41 eV, indirect. The least direct gap is 3.47 eV. That is in the zone of the magnetic cell, which is twice as large as the crystal's primitive cell and folds its bands. On this structure r²SCAN's gap is 1.57 eV, and its least direct gap is 1.65 eV."]}, "run_times": {"this_calculation": ["r²SCAN single point, 19 runs: from 2 s (3 atoms, 108 k-points, light settings) to 29 s (12 atoms, 32 k-points, spin-polarised, light settings) on 4 vCPUs (Intel Xeon), summing to 3.4 min.", "r²SCAN relaxation, 4 runs (3 atoms, spin-polarised): from 8 s (196 k-points, 2 steps) to 36 s (196 k-points, 11 steps) on 4 vCPUs (Intel Xeon), summing to 83 s.", "r²SCAN relaxation (6 atoms, 392 k-points, spin-polarised, 6 steps): 22 s on 16 vCPUs (Intel Xeon).", "r²SCANh single point, 4 runs (spin-polarised): from 10 s (3 atoms, 98 k-points) to 23 s (6 atoms, 49 k-points) on 16 vCPUs (Intel Xeon), summing to 65 s.", "PBEsol+U single point, 4 runs (spin-polarised): from 2 s to 3 s (both of those: 6 atoms, 16 k-points) on 4 vCPUs (Intel Xeon), summing to 9 s.", "PBEsol+U search for the lowest filling of the orbitals, 2 runs (spin-polarised, light settings): 4 s (3 atoms, 32 k-points) and 5 s (6 atoms, 16 k-points) on 4 vCPUs (Intel Xeon).", "r²SCANh relaxation, 2 runs (spin-polarised): 50 s (3 atoms, 98 k-points, 5 steps) and 76 s (6 atoms, 49 k-points, 4 steps) on 16 vCPUs (Intel Xeon).", "r²SCAN single point with band energies, 2 runs (6 atoms, 432 k-points, spin-polarised): 22 s (bands at 21 k-points) and 30 s (bands at 60 k-points) on 4 vCPUs (Intel Xeon).", "r²SCANh single point with band energies (6 atoms, 64 k-points, bands at 4 k-points, spin-polarised): 40 s on 16 vCPUs (Intel Xeon).", "Together these used 91 vCPU-minutes."]}}